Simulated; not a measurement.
{"formula": "NiV2Se6", "space_group": "C2/m", "property": "one free layer's structure and bands, and the energy to peel it off the crystal", "method": {"name": "r²SCAN+rVV10", "program": "dft", "known_error": "In our tests its exfoliation energies lay within the wide scatter of measurements for three crystals and 35% under the one measurement for a fourth, and of gapless layers only graphene has been compared, whose work function it put 0.3 eV too low."}, "notes": ["The layer's values leave out spin–orbit coupling.", "The shortest contact between the crystal's layers is Se–Se.", "The layer was relaxed with about 14 Å of vacuum between its images, keeping its symmetry, and wasn't tested for distortions or unstable vibrations. Its cell is converged to about 0.3% by its stress, with any steps made between relaxations in fixed cells.", "The space group and the ground state are the bulk crystal's, as are the sizes of the errors in the later notes, though their warnings about the method hold for the layer too."], "caution": "Some of these results are doubtful; see the notes after them.", "values": {"exfoliation_energy_meV_per_Å2": 23.9, "exfoliation_energy_meV_per_atom": 78, "layer_band_gap_eV": 0.0, "layer_states_at_fermi_level_per_eV_per_atom": 0.25, "layer_band_overlap_eV": 0.5, "layer_work_function_eV": 5.3, "layer_magnetic_order": "none", "layer_thickness_between_outermost_nuclei_Å": 3.66, "layer_strain_when_freed_percent": {"least": -0.6, "greatest": -0.4}, "layer_spacing_in_the_crystal_Å": 6.13, "shortest_contact_between_layers_Å": 3.5}, "structure": {"free_layer": {"layer_group_in_its_standard_setting": "c2/m11", "cell": {"a": 3.211, "b": 9.127, "gamma": 100.13}, "columns": ["element", "x", "y", "height_Å"], "atoms": [["Ni", 0.0, 0.0, 0.0], ["V", 0.3536, 0.7071, -0.388], ["V", 0.6464, 0.2929, 0.388], ["Se", 0.9226, 0.8453, -1.831], ["Se", 0.103, 0.2059, -1.359], ["Se", 0.7584, 0.5168, -1.298], ["Se", 0.2416, 0.4832, 1.298], ["Se", 0.897, 0.7941, 1.359], ["Se", 0.0774, 0.1547, 1.831]], "relaxed_in": "r²SCAN+rVV10"}, "bulk_crystal": {"cell": {"a": 12.425, "b": 3.223, "c": 10.078, "beta": 117.82}, "sites": [["Ni", "2a", 0, 0, 0], ["V", "4i", 0.3261, 0, 0.713], ["Se", "4i", 0.0043, 0, 0.2312], ["Se", "4i", 0.2087, 0, 0.1236], ["Se", "4i", 0.3352, 0, 0.4587]], "relaxed_in": "r²SCAN+rVV10", "starting_structure": "a calculated one from the Alexandria database"}}, "ground_state": {"method": "r²SCAN+rVV10", "program": "dft", "energy_above_hull_meV_per_atom": 76, "magnetic_order": "none"}, "notes_on_the_results": {"notes": ["The layer's bands overlap only slightly, and the method makes gaps too narrow, so the real layer may have one."]}, "run_times": {"this_property": ["r²SCAN+rVV10 single point, 15 runs (9 atoms): from 12 s (102 k-points, cell with vacuum) to 42 s (1,122 k-points) on 16 vCPUs (AMD EPYC), summing to 8.0 min.", "r²SCAN+rVV10 relaxation in a fixed cell, 4 runs (9 atoms, 102 k-points, cell with vacuum): from 18 s to 22 s (both of those: 4 steps) on 16 vCPUs (AMD EPYC), summing to 79 s.", "r²SCAN+rVV10 single point with band energies, 3 runs (9 atoms, 102 k-points, cell with vacuum): from 10 s (bands at 15 k-points) to 22 s (bands at 157 k-points) on 16 vCPUs (AMD EPYC), summing to 47 s.", "Together these used 2.7 vCPU-hours."]}}